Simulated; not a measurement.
{"formula": "La3Ti2TaO11", "space_group": "Pmc2_1", "property": "relaxed structure and formation energy", "method": {"name": "r²SCAN", "program": "dft", "known_error": "On oxides and halides in our tests, it missed measured formation enthalpies by 0.07 eV per atom and volumes by 1% on average. Its competing phases and elements may have used any of our builds. Put on one zero, their energies agreed within 0.13 meV per atom in nine of ten, but about one magnetic run in fifty ended in another state."}, "notes": ["The values with spin–orbit coupling rest on a further run, with no atom moved. All the others leave it out.", "The hull is built from a list of measured and predicted phases of these elements, in the same method. Most of those were relaxed by a learned potential and then loosely by DFT, which in a few left the potential's cell as it was.", "In our tests the cohesive energies of 22 transition metals missed by 0.4 eV per atom on average, and a compound carries its elements' errors in proportion.", "A label such as La1 counts that element's sites, in the structure's order.", "Our list of phases has no other structure of this formula, so none was compared.", "The relaxed crystal is itself among the listed phases, one from the Materials Project.", "In a wide-gap oxide of Ti, V, Nb, Ta, Mo or W, the gap in r²SCAN is typically 0 to 15% below the measured edge of absorption, by our tests."], "values": {"formation_energy_eV_per_atom": -3.591, "energy_above_hull_meV_per_atom": 7, "cohesive_energy_eV_per_atom": 7.14, "band_gap_eV": 3.3, "gap_is_direct": false, "least_direct_gap_eV": 3.39, "density_g_per_cm3": 6.51, "volume_Å3_per_atom": 13.05, "magnetic_order": "none", "formation_energy_with_spin_orbit_eV_per_atom": -3.59, "band_gap_with_spin_orbit_eV": 3.29, "least_direct_gap_with_spin_orbit_eV": 3.38, "dimensions_of_bonding": 3, "is_polar": true, "nearest_neighbours_Å": {"Ti–O": 1.78, "Ta–O": 1.89, "La–O": 2.39}, "neighbours": {"La1": "12 O at 2.43 to 3.11 Å [distorted LaO₁₂ cuboctahedron]", "La2 and La3": "9 O at 2.39 to 2.99 Å [1 more O at 3.47 to 3.50 Å]", "Ti1 and Ti2": "6 O (5 at 1.78 to 1.99 and 1 at 2.28 Å) [TiO₆ octahedron, uneven bonds, angles 78 to 102°]", "Ta": "6 O at 1.89 to 2.09 Å [TaO₆ octahedron, uneven bonds, angles 78 to 100°]", "O1": "2 Ti at 1.99 Å (161° apart) and 3 La (1 at 2.61, 1 at 2.64 and 1 at 2.97 Å)", "O2 and O7": "2 Ti at 1.96 to 1.99 Å (138 to 161° apart) and 2 La at 2.43 to 2.65 Å", "O3": "1 Ta at 2.04 Å and 3 La (1 at 2.39 and 2 at 2.44 Å)", "O4": "1 Ta at 1.89 Å and 3 La (2 at 2.50 and 1 at 2.84 Å)", "O5": "2 Ta at 1.92 and 2.09 Å (140° apart) and 2 La at 2.92 Å", "O6": "2 Ti at 1.93 and 2.28 Å (167° apart) and 4 La (2 at 2.60 and 2 at 2.94 Å)", "O8": "2 Ti at 1.78 and 2.28 Å (157° apart) and 4 La (2 at 2.99 and 2 at 3.11 Å)", "O9 and O10": "1 Ti at 1.79 to 1.88 Å and 3 La at 2.43 to 2.67 Å", "O11": "2 Ta at 1.97 Å (169° apart) and 1 La at 2.67 Å"}, "shortest_distances_of_other_pairs_Å": {"La–Ti": 3.38, "La–Ta": 3.46, "Ti–Ti": 3.67, "Ta–Ta": 3.77, "La–La": 3.87}, "lowest_mixture_of_other_formulas": [{"formula": "La2Ti2O7", "space_group": "P2_1", "share_of_atoms": 0.647, "formation_energy_eV_per_atom": -3.639, "structure_is_from": "the Materials Project"}, {"formula": "LaTaO4", "space_group": "P2_1/c", "share_of_atoms": 0.353, "formation_energy_eV_per_atom": -3.521, "structure_is_from": "the Materials Project"}], "energy_above_that_mixture_meV_per_atom": 7}, "structure": {"cell": {"a": 3.928, "b": 20.165, "c": 5.601}, "sites": [["La", "2a", 0, 0.0663, 0], ["La", "2a", 0, 0.2564, 0.4187], ["La", "2b", 0.5, 0.3749, 0.9068], ["Ti", "2b", 0.5, 0.077, 0.4987], ["Ti", "2b", 0.5, 0.2061, -0.0382], ["Ta", "2a", 0, 0.4375, 0.4509], ["O", "2a", 0, 0.0631, 0.5296], ["O", "2a", 0, 0.1943, 0.0025], ["O", "2a", 0, 0.3545, 0.6584], ["O", "2a", 0, 0.3806, 0.1817], ["O", "2a", 0, 0.4775, 0.7956], ["O", "2b", 0.5, 0.0143, 0.2392], ["O", "2b", 0.5, 0.1167, 0.8191], ["O", "2b", 0.5, 0.1485, 0.312], ["O", "2b", 0.5, 0.2562, 0.6978], ["O", "2b", 0.5, 0.2783, 0.1752], ["O", "2b", 0.5, 0.4364, 0.4844]], "relaxed_in": "r²SCAN", "before_relaxation": {"source": "a calculated one from the Materials Project", "space_group": "Pmc2_1", "cell": {"a": 3.958, "b": 20.413, "c": 5.625}, "sites": [["La", "2a", 0, 0.066, 0], ["La", "2a", 0, 0.2595, 0.47], ["La", "2b", 0.5, 0.3727, 0.964], ["Ti", "2b", 0.5, 0.0766, 0.5091], ["Ti", "2b", 0.5, 0.2051, 0.0072], ["Ta", "2a", 0, 0.437, 0.5099], ["O", "2a", 0, 0.0618, 0.5423], ["O", "2a", 0, 0.1937, 0.0408], ["O", "2a", 0, 0.3546, 0.7214], ["O", "2a", 0, 0.3788, 0.2407], ["O", "2a", 0, 0.4794, 0.8486], ["O", "2b", 0.5, 0.0167, 0.24], ["O", "2b", 0.5, 0.1176, 0.835], ["O", "2b", 0.5, 0.1499, 0.3381], ["O", "2b", 0.5, 0.2578, 0.7444], ["O", "2b", 0.5, 0.2779, 0.2238], ["O", "2b", 0.5, 0.4342, 0.5434]]}}, "notes_on_the_results": {"notes": ["DFT reaches this structure both by itself and after a learned potential has taken the relaxation's first steps. No distortion of lower symmetry was looked for, except any that an order of spins or orbitals brings, so the crystal may be unstable against one.", "Through its 12 O, La1 shares faces with 5 La and 8 Ti, and corners with 8 La. Through its 9 O, La2 shares faces with 3 La and 2 Ti, edges with 4 La and 1 Ta, and corners with 2 La and 4 Ti. Through its 9 O, La3 shares faces with 2 La and 2 Ta, edges with 4 La and 1 Ti, and corners with 4 Ta. Through its 6 O, Ti1 shares faces with 6 La, and corners with 2 La and 6 Ti (Ti–O–Ti 138 to 167°). Through its 6 O, Ti2 shares faces with 4 La, an edge with 1 La, and corners with 2 La and 4 Ti (Ti–O–Ti 138 to 161°). Through its 6 O, Ta shares faces with 2 La, an edge with 1 La, and corners with 4 La and 4 Ta (Ta–O–Ta 140 to 169°).", "The formation energy is relative to double hcp La, ω-Ti (lower in r²SCAN than its usual form), bcc Ta and O₂ molecules.", "No moments survive from a start with parallel spins.", "The band gap is indirect, from a point near k = (0.5, 0, 0.33) to Γ. The least direct gap lies at Γ. Here k is in the reciprocal axes of the conventional cell."]}, "run_times": {"relaxation_and_ground_state": ["The learned potential PET-MAD, first guess at the structure, which DFT may not use (34 atoms): 14 s on 4 vCPUs (Intel Xeon).", "r²SCAN single point, 3 runs (34 atoms): from 22 s (18 k-points) to 43 s (20 k-points, spin-polarised) on 4 vCPUs (AMD EPYC), summing to 1.8 min.", "r²SCAN single point (34 atoms, 96 k-points): 25 s on 16 vCPUs (AMD EPYC).", "r²SCAN relaxation, 2 runs (34 atoms): 21 s (18 k-points, 8 steps) and 25 s (20 k-points, 9 steps) on 16 vCPUs (AMD EPYC).", "r²SCAN single point with band energies, 2 runs (34 atoms, 20 k-points): 16 s (bands at 15 k-points) and 33 s (bands at 61 k-points) on 16 vCPUs (AMD EPYC).", "r²SCAN+SOC single point with band energies (34 atoms, 18 k-points, bands at 13 k-points): 49 s on 16 vCPUs (AMD EPYC).", "Together these used 53 vCPU-minutes."]}}